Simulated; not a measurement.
{"formula": "AgInGa2", "space_group": "P2_1/m", "property": "plasma frequency and Fermi velocity", "method": {"name": "r²SCAN", "program": "The DFT code and BoltzTraP2 26.3.1", "known_error": "In our tests on 28 metals, its plasma frequencies missed the measured ones by 13% in the median and were mostly too high, most of all in the magnets Fe and FeSn, at 1.7 and 2.6 times the measured."}, "notes": ["BoltzTraP2 interpolated the bands from 7212 irreducible k-points. The sums over the Fermi surface are at 300 K, without spin–orbit coupling. The plasma frequency is Drude's, unscreened. All electrons are taken to have one mean free path λ, which isn't calculated. Correlations that make electrons heavier are left out."], "values": {"plasma_frequency_eV": 7.39, "rms_fermi_velocity_1e5_m_per_s": 11.3, "resistivity_times_mean_free_path_1e-16_ohm_m2": 10.6, "lowest_plasma_frequency_eV": 6.8, "highest_plasma_frequency_eV": 7.92, "resistivity_times_mean_free_path_along_best_axis_1e-16_ohm_m2": 9.72, "resistivity_times_mean_free_path_along_worst_axis_1e-16_ohm_m2": 12.0}, "structure": {"cell": {"a": 4.215, "b": 8.489, "c": 4.999, "beta": 114.47}, "sites": [["Ag", "2e", 0.195, 0.25, 0.3888], ["In", "2e", 0.8967, 0.25, 0.801], ["Ga", "4f", 0.3564, 0.5293, 0.717]], "relaxed_in": "r²SCAN", "starting_structure": "a calculated one from the Alexandria database"}, "ground_state": {"method": "r²SCAN", "program": "dft", "energy_above_hull_meV_per_atom": 106, "magnetic_order": "none"}, "notes_on_the_results": {"notes": ["The plasma frequency is 7.92 eV along b, 7.41 along a and 6.80 normal to the ab plane, with a root mean square of 7.39. On their own k-mesh, these sums have 0.33 states per eV and atom at the Fermi level.", "The resistivity times λ is 9.72 × 10⁻¹⁶ Ω m² along b, 10.4 along a and 12.0 normal to the ab plane, with a harmonic mean of 10.6.", "The remaining notes are on the crystal's structure and ground state.", "The crystal's structure is within 0.1 Å of space group Cmcm."]}, "run_times": {"this_property": ["r²SCAN single point with band energies, 14 runs (8 atoms, 280 k-points): from 11 s (bands at 138 k-points) to 36 s (bands at 1,442 k-points) on 16 vCPUs, summing to 5.1 min.", "BoltzTraP2, band interpolation and Boltzmann transport, 4 runs (8 atoms): from 17 s (6 bands, 138 irreducible k-points) to 52 s (7 bands, 2,646 irreducible k-points) on 4 vCPUs (AMD EPYC), summing to 1.7 min.", "BoltzTraP2, band interpolation and Boltzmann transport (8 atoms, 7 bands, 7,212 irreducible k-points): 2.9 min on 32 vCPUs (AMD EPYC).", "Together these used 3.0 vCPU-hours."]}}